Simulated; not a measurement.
{"formula": "Mn14FeGa", "space_group": "Cmmm", "property": "Bader charges", "method": {"name": "r²SCAN, with Bader's analysis of the density", "program": "our DFT code", "known_error": "In our tests on over 100 crystals, our DFT code's and VASP's mean charges of an element differed by 0.01 e in the median, and by about 0.3 e at most, in perchlorates, where our DFT code's match a calculation with all the electrons."}, "notes": ["Sites are numbered by element in the order of the structure's list, and are given only where an element's atoms differ by 0.05 e or more.", "A Bader charge is not an oxidation state: in a salt it's usually smaller, and in an alloy it also counts how the atoms share the space.", "Our own script averages the atoms' charges, and gives any maximum of the density on a bond between two like atoms of a non-metal or metalloid to those atoms.", "Electrons between the atoms, as in an electride, count as an atom's unless the density has a maximum there.", "The remaining notes are on the crystal's structure and ground state.", "r²SCAN puts the magnetic metals Cr, Fe and Co too low in energy beside many of their compounds, so one that has been made can seem unstable, most of all where that element is among its competing phases.", "r²SCAN can give a metal moments that are too large, or that the real one lacks, and can choose the wrong order.", "r²SCAN's large moments on Mn made several metals' volumes over 5% too large in our tests."], "values": {"mean_charges_e": {"Mn": 0.07, "Fe": -0.4, "Ga": -0.52}, "charges_of_unlike_sites_e": {"Mn1": 0.06, "Mn2": 0.02, "Mn3": 0.02, "Mn4": 0.16, "Mn5": 0.04, "Mn6": 0.08}, "mean_basin_volumes_Å3": {"Mn": 14.1, "Fe": 14.4, "Ga": 16.3}}, "structure": {"cell": {"a": 6.116, "b": 8.653, "c": 8.624}, "sites": [["Mn", "2a", 0, 0, 0], ["Mn", "2b", 0.5, 0, 0], ["Mn", "4e", 0.25, 0.25, 0], ["Mn", "4f", 0.25, 0.25, 0.5], ["Mn", "8n", 0, 0.2529, 0.2556], ["Mn", "8o", 0.2541, 0, 0.2564], ["Fe", "2c", 0.5, 0, 0.5], ["Ga", "2d", 0, 0, 0.5]], "relaxed_in": "r²SCAN", "starting_structure": "a calculated one from the Alexandria database"}, "ground_state": {"method": "r²SCAN", "program": "our DFT code", "energy_above_hull_meV_per_atom": 31, "magnetic_order": "ferrimagnetic"}, "notes_on_the_results": {"notes": ["The remaining notes are on the crystal's structure and ground state.", "The crystal's relaxation began in space group Amm2 with 16 atoms in the primitive cell, and ended within 0.03 Å of the higher symmetry of space group Cmmm."]}, "run_times": {"this_property": ["Our DFT code, r²SCAN single point with Bader charges (16 atoms, 960 k-points, spin-polarised): 3.8 min on 16 vCPUs (AMD EPYC)."]}}